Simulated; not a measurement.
{"formula": "K2AgSnF8", "space_group": "P-1", "property": "refractive index and optical absorption", "method": {"name": "r²SCAN by independent particles, moved to HSE06's gap, without excitons, local fields, phonons or spin–orbit coupling", "program": "dft", "known_error": "We have no test on magnets, and in our tests on 54 other crystals with direct gaps over 1.2 eV, it missed the refractive index measured below the gap by 3% on average."}, "notes": ["The onsets share the error of HSE06's gap. We have no test on such magnets, and in our tests on 44 magnetic insulators of 3d metals HSE06 missed the measured gap by 0.7 eV on average.", "The remaining notes are on the crystal's structure and ground state.", "r²SCAN can choose the wrong magnetic order, or give one to a crystal that really has none."], "caution": "Some of these results are doubtful; see the notes after them.", "values": {"refractive_index_at_long_wavelengths": 1.46, "electronic_permittivity": 2.13, "refractive_index_at_589_nm": 1.48, "refractive_index_at_589_nm_by_polarisation": {"at 45° from a": 1.4, "at 22° from c": 1.47, "at 44° from b": 1.55}, "birefringence_at_long_wavelengths": 0.124, "birefringence_at_589_nm": 0.148, "abbe_number": 30, "onset_of_direct_absorption_at_1_per_μm_eV": 3.05, "onset_above_band_gap_eV": 0.03, "onset_of_direct_absorption_at_10_per_μm_eV": 5.09, "direct_absorption_at_589_nm_per_μm": 0, "efficiency_of_an_ideal_solar_cell_0.5_μm_thick_by_direct_absorption_percent": 0.8}, "structure": {"cell": {"a": 4.917, "b": 5.734, "c": 7.448, "alpha": 86.91, "beta": 90.06, "gamma": 86.24}, "sites": [["K", "2i", 0.4292, 0.503, 0.7412], ["Ag", "1a", 0, 0, 0], ["Sn", "1b", 0, 0, 0.5], ["F", "2i", 0.1256, 0.2642, 0.3501], ["F", "2i", 0.1431, 0.1187, 0.7309], ["F", "2i", 0.2923, 0.7402, 0.0124], ["F", "2i", 0.3358, 0.8072, 0.4649]], "relaxed_in": "r²SCAN", "starting_structure": "a calculated one from the Alexandria database"}, "ground_state": {"method": "r²SCAN", "program": "dft", "energy_above_hull_meV_per_atom": 62, "magnetic_order": "antiferromagnetic", "kind_of_order_is_decided_in_this_method": false}, "notes_on_the_results": {"notes": ["Every transition is moved up by 1.70 eV, which makes the least direct gap 3.05 eV, as in HSE06. The band gap in HSE06 is 3.02 eV, and without phonons nothing is absorbed between the two.", "The transition across r²SCAN's least direct gap is weak: its Kane energy 2|p|²/m is 0.01 eV, as a mean over polarisations. No transition at that point up to 3.0 eV higher has a mean Kane energy of 1 eV.", "Some polarisation reaches 1 per μm at 3.05 eV, and each has done so by 5.02 eV. But they don't all reach it at once until 5.33 eV.", "Up to 10 eV, the mean ε₂, smoothed by 0.1 eV, has peaks of 2.7 at 5.2 eV and 0.86 at 6.3 eV.", "Sunlight (AM1.5G) offers 1.8 mA/cm² above the band gap of 3.02 eV, of which a film 500 nm thick on a mirror, with no reflection at its front, absorbs 0.3. With only the radiative loss of a perfect absorber with that gap, a film's efficiency would be 0.8%. That is as uncertain as the absorption near the edge.", "The shift exceeds the gap that it corrects, so the strength of the absorption near the edge is uncertain. Where that absorption is strong, the index is uncertain too, even at long wavelengths. In a magnet one shift for all transitions is crude, and those within an ion's own shell, which colour many such crystals, are missing.", "The remaining notes are on the crystal's structure and ground state.", "The magnetic order is undecided, since the lowest states are too close to rank with confidence.", "The gap depends on the order: in r²SCAN and on the same k-points, another state, with a net moment of 1.0 μB per formula unit, has a gap that is 0.08 eV narrower.", "Without a U, the gap in r²SCAN of a compound with moments on an open d shell can be several times too narrow."]}, "run_times": {"this_property": ["HSE06 single point with band energies (24 atoms, 20 k-points, bands at 7 k-points, spin-polarised): 85 s on 16 vCPUs (Intel Xeon).", "r²SCAN single point with independent-particle optics (24 atoms, 96 k-points, 191 bands, k·p interpolation between the k-points, spin-polarised): 2.3 min on 16 vCPUs (Intel Xeon).", "r²SCAN single point with independent-particle optics (24 atoms, 96 k-points, 1 k-point for the optics, 33 empty bands, spin-polarised): 42 s on 16 vCPUs (Intel Xeon).", "Together these used 70 vCPU-minutes."]}}